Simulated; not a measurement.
{"formula": "LaAu9Bi2", "space_group": "R-3m", "property": "Bader charges", "method": {"name": "r²SCAN, with Bader's analysis of the density", "program": "our DFT code", "known_error": "In our tests on over 100 crystals, our DFT code's and VASP's mean charges of an element differed by 0.01 e in the median, and by about 0.3 e at most, in perchlorates, where our DFT code's match a calculation with all the electrons."}, "notes": ["Sites are numbered by element in the order of the structure's list, and are given only where an element's atoms differ by 0.05 e or more.", "A Bader charge is not an oxidation state: in a salt it's usually smaller, and in an alloy it also counts how the atoms share the space.", "Our own script averages the atoms' charges, and gives any maximum of the density on a bond between two like atoms of a non-metal or metalloid to those atoms.", "Electrons between the atoms, as in an electride, count as an atom's unless the density has a maximum there.", "The values leave out spin–orbit coupling."], "values": {"mean_charges_e": {"La": 1.79, "Au": -0.3, "Bi": 0.47}, "charges_of_unlike_sites_e": {"Au1": -0.31, "Au2": -0.36, "Au3": -0.28}, "mean_basin_volumes_Å3": {"La": 22.2, "Au": 20.4, "Bi": 25.2}}, "structure": {"cell": {"a": 5.618, "c": 28.07}, "sites": [["La", "3a", 0, 0, 0], ["Au", "3b", 0, 0, 0.5], ["Au", "6c", 0, 0, 0.333], ["Au", "18h", 0.1657, 0.8343, 0.2505], ["Bi", "6c", 0, 0, 0.1449]], "relaxed_in": "r²SCAN", "starting_structure": "a calculated one from the Alexandria database"}, "ground_state": {"method": "r²SCAN", "program": "our DFT code", "energy_above_hull_meV_per_atom": 36, "magnetic_order": "none"}, "run_times": {"this_property": ["Our DFT code, r²SCAN single point with Bader charges (12 atoms, 392 k-points): 46 s on 4 vCPUs (Intel Xeon)."]}}